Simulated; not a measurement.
{"what": "Modifying a surface, as before an etch: added F, on bare VN(100)", "coverage": "4 F atoms in the cell, which is 6.0 per nm², or 1/2 for each (1×1) cell of the unreconstructed face", "series": "The coverage changes, through 1, 2, 4, 6, 8, 12 and 16 in the cell.", "method": "Plane-wave PAW DFT in our DFT code, with a smooth cutoff centred on 570 eV, a shifted 4×4 mesh, a dipole correction, and Gaussian smearing of 0.2 eV, extrapolated to zero. Slabs and gases were relaxed in r²SCAN+rVV10. RPBE and rev-vdW-DF2 are single points on the r²SCAN+rVV10 structures and lattice, and of those only rev-vdW-DF2 has dispersion. The cell keeps the untreated lattice, so a modified layer can be strained. Energies have no zero-point, thermal or spin–orbit terms, and none is a barrier. Each slab's energy had a search for lower electronic states, spin-polarised ones included. Each gas is the lowest of a few shapes, in each functional's own lowest spin, which needn't be the measured ground state.", "starting_surface": "V₃₂N₃₂, over 67.0 Å². The slab was cut from the bulk crystal, with 4 atomic layers. The lowest 2 are held at the bulk's places.", "search": "Basin hopping with short anneals, on the learned potentials PET-MAD-XS and PET-MAD-S (1.6), which have no spin, tried 5,254 structures, with the added atoms on the surface, in its bonds and beneath it. From the lowest, 200 more were tried on another learned potential. The lowest structures on like materials and with other added elements were also tried here, first on a learned potential. The surface's own atoms could move, but none was added or lost. A structure didn't count if a molecule had come off, if two like added atoms had bonded, if one lay among the held atoms, or if it stood over 6 Å above the starting top. DFT calculated 20 of them and relaxed 5, with PET-MAD-S choosing the optimiser's steps. The lowest in this cell needn't be the real surface's form, nor one that it can reach.", "known_errors": "This surface's values haven't been checked against measurements. On elemental metals, r²SCAN+rVV10 overbound 14 measured adatoms by a mean 12% of their bonds (0.41 eV), and RPBE erred by 5%. Against nine measured enthalpies of reactions among main-group gases, the bare electronic energies were off by a mean 2% (0.16 eV) in r²SCAN+rVV10, 8% in RPBE, 5% in rev-vdW-DF2 and 2% in HSE06. Against four of tungsten's fluorides, which also lack spin–orbit coupling, r²SCAN+rVV10 overbound by a mean 7% (0.9 eV). Removal energies haven't been checked against measurements, and aren't etch rates. They can jump by several eV between coverages, with how well the hole heals. Of about 1,600 whose remaining atoms another calculation also reached, a fifth were over 10% lower with the rest in its lowest known form. RPBE's removal energies can be far below the others'. In one test each on Si, TiN and HfO₂, relaxing the slabs in RPBE at its own volume raised them by 1, 5 and 19% (up to 0.65 eV), which closed under a fifth of that difference. A second search, twice as hard and from another seed, ended over 0.05 eV a cell above or below the first in 3 of 78 plain overlayers, and in 33 of 76 rebuilt layers. Those 33 differed by a median 3% of the mean reaction energy (0.04 eV), and four by over 10%. On the same structures and one k-point, VASP differed from our DFT code by a mean 0.7% in both 173 reaction energies (0.01 eV) and 100 removal energies (0.03 eV). Lower structures can still have been missed. A rebuilt layer's shift of levels depends on the structure that its search ended in, which all the methods share. In 76 such layers a second search moved it by a mean 22% (0.24 eV) in r²SCAN+rVV10, and by up to 2 eV, with a change of sign. It moved 78 plain overlayers' shifts by a mean 4%, and seven of those by 0.05 to 0.5 eV. ", "doubts": ["Some of these results are doubtful; see the notes after them."], "lowest_structure_in_r²SCAN+rVV10": "Back bonds broken in the cell: 4. Added atoms that lie beneath a neighbour: 0. Atoms other than H, N, O, S and halogens that lie over 1.2 Å from the starting places that they best match: 1 V (up to 2.8 Å; 1 lifted by over 1.5 Å, and at most 2.0).", "reaction_energies_eV (negative is downhill)": [{"reaction": "1/2 F₂(g) → F(surface)", "mean_from_the_starting_surface": {"r²SCAN+rVV10": -3.83, "RPBE": -3.29, "rev-vdW-DF2": -3.47}, "methods_on_its_sign": "they agree", "mean_from_2_to_4_in_the_cell": {"r²SCAN+rVV10": -3.9, "RPBE": -3.43, "rev-vdW-DF2": -3.59}}, {"reaction": "F(g) → F(surface)", "mean_from_the_starting_surface": {"r²SCAN+rVV10": -4.7, "RPBE": -4.27, "rev-vdW-DF2": -4.64}, "methods_on_its_sign": "they agree"}, {"reaction": "HF(g) → F(surface) + 1/2 H₂(g)", "mean_from_the_starting_surface": {"r²SCAN+rVV10": -1.02, "RPBE": -0.59, "rev-vdW-DF2": -0.76}, "methods_on_its_sign": "they agree"}], "taking_off_an_atom": {"about": "The energy to take one atom of the surface into the gas, alone or with ligands from within 5 Å. PET-MAD-S ranked up to 12 unlike atoms that have enough within that reach, mostly with only their own and the nearest others, and DFT relaxed what the easiest of those left behind. That had no further search, so each value is an upper bound on its reaction's energy in this cell. A lone atom was taken from a modified site. Bonds and moves are net changes, since a like atom can drop into the hole. Only these products were tried.", "from_this_surface": [{"leaves_as": "VF(g)", "its_unpaired_electrons_in_r²SCAN+rVV10": 4, "energy_eV": {"r²SCAN+rVV10": 6.51, "RPBE": 5.5, "rev-vdW-DF2": 6.68}, "methods_on_the_sign": "they agree", "bonds_cut": {"V–N": 1, "V–F": 3}, "its_ligands": "It had 1 of its 1 ligand already.", "atoms_tried": 8, "largest_move_of_the_rest_Å": 0.29, "doubts": ["Some of these results are doubtful; see the notes after them."], "notes_on_the_results": {"doubts": ["It's magnetic in r²SCAN+rVV10 (34.6 μB over all atoms) but hardly or not at all in rev-vdW-DF2, so that may be r²SCAN's known excess of magnetism.", "In r²SCAN+rVV10 the program warned of: unconfirmed state.", "In RPBE the program warned of: unconfirmed state.", "In rev-vdW-DF2 the program warned of: unconfirmed state."]}}, {"leaves_as": "NF₃(g)", "its_unpaired_electrons_in_r²SCAN+rVV10": 0, "energy_eV": {"r²SCAN+rVV10": 11.2, "RPBE": 9.32, "rev-vdW-DF2": 9.83}, "methods_on_the_sign": "they agree", "bonds_cut": {"V–N": 5, "V–F": 5}, "net_bonds_gained_by_the_rest": {"V–F": 3, "V–N": 4}, "its_ligands": "It had none of its 3 ligands, and took 3 from other atoms.", "atoms_tried": 7, "largest_move_of_the_rest_Å": 3.0, "doubts": ["Some of these results are doubtful; see the notes after them."], "notes_on_the_results": {"doubts": ["It's magnetic in r²SCAN+rVV10 (34.6 μB over all atoms) but hardly or not at all in rev-vdW-DF2, so that may be r²SCAN's known excess of magnetism.", "In r²SCAN+rVV10 the program warned of: unconfirmed state.", "In RPBE the program warned of: unconfirmed state.", "In rev-vdW-DF2 the program warned of: unconfirmed state."]}}], "from_the_starting_surface": [{"leaves_as": "V(g)", "its_unpaired_electrons_in_r²SCAN+rVV10": 5, "energy_eV": {"r²SCAN+rVV10": 7.63, "RPBE": 6.79, "rev-vdW-DF2": 8.02}, "methods_on_the_sign": "they agree", "bonds_cut": {"V–N": 5}, "atoms_tried": 1, "largest_move_of_the_rest_Å": 0.19, "doubts": ["Some of these results are doubtful; see the notes after them."], "with_the_rest_in_its_lowest_known_form": {"about": "Another calculation reached a lower structure of the remaining atoms, by taking VBr₄ off the surface with added Br (4 in the cell). Getting there from this one may take several hops, which weren't calculated, or only another order of the spins.", "energy_eV": {"r²SCAN+rVV10": 7.47, "RPBE": 6.84, "rev-vdW-DF2": 8.05}, "doubts": ["Some of these results are doubtful; see the notes after them."], "notes_on_the_results": {"doubts": ["It's magnetic in r²SCAN+rVV10 (34.9 μB over all atoms) but hardly or not at all in rev-vdW-DF2, so that may be r²SCAN's known excess of magnetism.", "In r²SCAN+rVV10 the program warned of: unconfirmed state.", "In RPBE the program warned of: unconfirmed state.", "In rev-vdW-DF2 the program warned of: unconfirmed state."]}}, "notes_on_the_results": {"doubts": ["It's magnetic in r²SCAN+rVV10 (34.2 μB over all atoms) but hardly or not at all in rev-vdW-DF2, so that may be r²SCAN's known excess of magnetism.", "In r²SCAN+rVV10 the program warned of: unconfirmed state.", "In RPBE the program warned of: unconfirmed state.", "In rev-vdW-DF2 the program warned of: unconfirmed state."]}}]}, "the_modified_layer": {"about": "All in r²SCAN+rVV10, as means over each group. For the surface's own atoms, two numbers are the values before and after the modification. Bonds are judged by distance. A back bond joins two of the starting surface's atoms, other than H and terminal groups, and counts as broken once it's 25% longer or another atom has gone into it. ICOHP (more negative for a stronger covalent bond, and not a bond energy) and the bond order ICOBI come from our DFT code's own, still provisional projection, and compare only between bonds of the same elements. Bader's charges are left out where their basins are in doubt. Löwdin's depend on the projection, and show only trends.", "added_atoms": [{"atoms": "3 F, bonded to 2 V", "height_over_those_Å": 1.04, "Bader_charge_e": -0.71, "Löwdin_charge_e": -0.5, "F–V": {"length_Å": 1.967, "range_Å": [1.91, 2.04], "ICOHP_eV": -3.02, "ICOBI": 0.37}}, {"atoms": "1 F, bonded to 1 V", "height_over_those_Å": 1.04, "Bader_charge_e": -0.62, "Löwdin_charge_e": -0.45, "F–V": {"length_Å": 1.757, "ICOHP_eV": -5.57, "ICOBI": 0.79}}], "lowest_and_highest_added_atom_over_the_starting_top_Å": [1.85, 2.84], "mean_distance_to_the_nearest_like_added_atom_Å": {"F": 2.63}, "the_surface's_atoms": [{"atoms": "3 V, bonded to 1 F of the added atoms", "rise_Å": 0.12, "Bader_charge_e": [1.7, 1.8], "change_of_Löwdin_charge_e": 0.07, "size_of_the_Hirshfeld_moment_μB": [1.0, 1.04], "back_bonds_an_atom": {"before": 5.0, "kept": 5.0}, "kept_back_bonds": {"to": "N", "length_Å": [2.034, 2.075], "ICOHP_eV": [-3.52, -3.31], "ICOBI": [0.566, 0.515]}}, {"atoms": "1 lifted V, bonded to 4 F of the added atoms", "rise_Å": 2.0, "Bader_charge_e": [1.71, 2.09], "change_of_Löwdin_charge_e": 0.47, "size_of_the_Hirshfeld_moment_μB": [0.84, 1.22], "back_bonds_an_atom": {"before": 5.0, "kept": 1.0, "broken": 4.0}, "kept_back_bonds": {"to": "N", "length_Å": [2.057, 1.808], "ICOHP_eV": [-3.43, -5.87], "ICOBI": [0.548, 1.122]}}], "broken_back_bonds_in_the_cell": 4, "the_cell's_net_and_summed_absolute_moments_μB": {"before": [5.45, 36.8], "after": [5.99, 34.9], "note": "19.2 of that last sum lies on the held atoms at the slab's back, and not in the modified layer."}}, "levels_eV": {"work_function_before_and_after": {"r²SCAN+rVV10": [3.64, 5.41], "RPBE": [3.5, 5.0], "rev-vdW-DF2": [4.04, 5.4]}, "its_change": {"r²SCAN+rVV10": 1.76, "RPBE": 1.5, "rev-vdW-DF2": 1.36}}, "other_structures": {"others_that_r²SCAN+rVV10_relaxed_to_within_0.01_to_0.2_eV_a_cell": 1, "some_with_other_sites_or_bonds (which needn't be the next lowest)": [{"r²SCAN+rVV10_energy_above_this_one_eV_a_cell": 0.4, "added_atoms": "4 F bonded to 1 V. Broken bonds of the surface's own: 0."}]}, "structure": {"about": "Relaxed in r²SCAN+rVV10, in Cartesian Å, and without its 32 deepest atoms.", "cell": [[8.183, 0.0, 0.0], [0.0, 8.183, 0.0], [0.0, 0.0, 26.0]], "added": ["F 0.58 8.18 11.18", "F 3.90 0.03 10.29", "F 2.04 6.23 10.22", "F 2.00 1.95 10.20"], "others": ["V 2.00 8.18 10.14", "N 2.06 8.18 8.33", "N 6.16 0.03 8.30", "N 4.13 2.08 8.29", "N 2.01 4.08 8.29", "N 8.14 2.08 8.27", "N 6.17 4.08 8.27", "V 1.96 5.96 8.26", "V 4.14 0.12 8.26", "N 4.17 6.11 8.26", "N 8.14 6.06 8.25", "V 1.84 2.21 8.25", "V 4.26 4.01 8.14", "V 6.21 6.32 8.11", "V 6.28 1.95 8.09", "V 8.08 4.10 8.03", "V 2.04 8.18 6.37", "V 6.16 8.17 6.33", "V 0.03 6.25 6.24", "V 4.08 6.15 6.23", "V 0.02 1.92 6.22", "V 4.08 2.02 6.20", "N 4.08 4.09 6.19", "N 6.15 6.14 6.19", "N 2.04 2.04 6.19", "N 6.16 2.02 6.19", "N 4.11 8.18 6.19", "N 8.18 4.09 6.18", "N 2.05 6.14 6.17", "V 2.06 4.09 6.16", "V 6.11 4.08 6.14", "N 0.02 8.18 6.13"]}, "notes_on_the_results": {"doubts": ["It's magnetic in r²SCAN+rVV10 (34.9 μB over all atoms) but hardly or not at all in rev-vdW-DF2, so that may be r²SCAN's known excess of magnetism.", "In r²SCAN+rVV10 the program warned of: unconfirmed state.", "In RPBE the program warned of: unconfirmed state.", "In rev-vdW-DF2 the program warned of: unconfirmed state.", "Of the starting surface: It's magnetic in r²SCAN+rVV10 (36.8 μB over all atoms) but hardly or not at all in rev-vdW-DF2, so that may be r²SCAN's known excess of magnetism.", "Of the starting surface: In r²SCAN+rVV10 the program warned of: unconfirmed state.", "Of the starting surface: In RPBE the program warned of: unconfirmed state.", "Of the starting surface: In rev-vdW-DF2 the program warned of: unconfirmed state."]}, "run_times": ["r²SCAN+rVV10 relaxation of the starting surface in our DFT code, with other functionals' single points (64 atoms): 5,488 s on 16 vCPUs (AMD EPYC).", "r²SCAN+rVV10 relaxations of a gas in our DFT code, with other functionals' single points, 7 runs (1 to 4 atoms): 29 to 2,830 s each on 8 vCPUs (AMD EPYC, AMD EPYC 9755).", "relaxations with the treatment undone, on the learned potential PET-MAD-S (1.6): 33 s on 32 vCPUs (Intel Xeon 6975P-C).", "r²SCAN+rVV10 relaxations of the surfaces that products leave behind, in our DFT code, with other functionals' single points, 2 runs (63 to 66 atoms): 2,286 to 6,244 s each on 32 vCPUs (AMD EPYC, Intel Xeon 6975P-C).", "basin hopping on the learned potentials PET-MAD-XS and PET-MAD-S (1.6), 2 runs (68 atoms): 522 to 677 s each on 16 vCPUs (AMD EPYC, Intel Xeon).", "random changes to structures, with no calculation: 9 s on 4 vCPUs (AMD EPYC).", "relaxations with a learned potential, and not DFT, 3 runs (68 atoms): 1 to 30 s each on one shared H100.", "r²SCAN+rVV10 relaxations of a coverage's candidates in our DFT code, with other functionals' single points (68 atoms): 17,793 s on 32 vCPUs (Intel Xeon).", "a look for atoms to remove, on the learned potential PET-MAD-S (1.6): 77 s on 32 vCPUs (AMD EPYC 9755)."]}